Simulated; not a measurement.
{"formula": "KSbO2", "space_group": "C2/c", "property": "Seebeck coefficient against doping and temperature", "of": {"carriers": "holes"}, "method": {"name": "Boltzmann equation at a constant relaxation time, on r²SCAN's bands with spin–orbit coupling", "program": "The DFT code and BoltzTraP2 26.3.1", "known_error": "In our only tests with gaps over 1 eV in r²SCAN, on three oxides and TiCoSb, whose gaps reach 2.2 eV, it fell short of all 14 measured coefficients, typically by a third."}, "notes": ["BoltzTraP2 interpolated the bands from 300 k-points that symmetry leaves distinct, and misses further points near the edges by about 1 meV.", "Each mass is that of one parabolic band with as many holes and the same conductivity or Seebeck coefficient.", "The values without an axis are for grains of all orientations side by side. In so low a symmetry the axes are the conductivity's principal ones, which are found anew at each doping and temperature.", "While one sign of carrier conducts, the coefficient depends on how the relaxation time changes with energy, and not on its length. The second set of values has scattering in proportion to the density of states, which in doped crystals missed measurements by more, nearly always falling short, and sometimes had the wrong sign.", "Doping only moves the Fermi level in the static crystal's bands, which is crude at 10²¹ per cm³. Phonon drag and polarons are left out, and whether the crystal can be so doped or so heated isn't calculated.", "The remaining notes are on the crystal's structure and ground state.", "The gap in r²SCAN is typically 20 to 30% too narrow, by our tests."], "caution": "Some of these results are doubtful; see the notes after them.", "values": {"net_doping_per_cm3": [1e+18, 1e+19, 1e+20, 1e+21], "seebeck_coefficient_microvolt_per_K": {"300 K": [678, 480, 284, 113], "600 K": [757, 559, 361, 170], "900 K": [793, 595, 396, 200]}, "seebeck_coefficient_with_scattering_by_density_of_states_microvolt_per_K": {"300 K": [629, 431, 236, 79], "600 K": [731, 533, 337, 163], "900 K": [794, 596, 399, 214]}, "seebeck_coefficient_by_axis_microvolt_per_K": {"best conducting": {"300 K": [679, 481, 286, 117], "600 K": [761, 563, 366, 174], "900 K": [798, 599, 401, 204]}, "second": {"300 K": [682, 484, 286, 99], "600 K": [736, 538, 340, 140], "900 K": [762, 564, 365, 164]}, "third": {"300 K": [656, 457, 261, 87], "600 K": [729, 531, 333, 141], "900 K": [765, 567, 368, 172]}}, "conductivity_over_relaxation_time_1e18_per_ohm_m_s": {"300 K": [0.013, 0.13, 1.3, 11], "600 K": [0.011, 0.11, 1.1, 10], "900 K": [0.01, 0.1, 1.0, 9.6]}, "conductivity_over_relaxation_time_by_axis_1e18_per_ohm_m_s": {"best conducting": {"300 K": [0.032, 0.32, 3.2, 29], "600 K": [0.028, 0.28, 2.8, 27], "900 K": [0.026, 0.26, 2.6, 25]}, "second": {"300 K": [0.004, 0.04, 0.4, 3.6], "600 K": [0.0032, 0.032, 0.32, 2.8], "900 K": [0.0026, 0.026, 0.25, 2.3]}, "third": {"300 K": [0.0027, 0.027, 0.26, 1.9], "600 K": [0.0019, 0.019, 0.18, 1.5], "900 K": [0.0015, 0.015, 0.15, 1.3]}}, "fermi_level_below_the_valence_band_top_eV": {"300 K": [-0.14, -0.08, -0.02, 0.07], "600 K": [-0.34, -0.22, -0.1, 0.04], "900 K": [-0.55, -0.37, -0.19, 0.01]}, "conductivity_mass_in_electron_masses": {"300 K": [2.2, 2.2, 2.2, 2.5], "600 K": [2.5, 2.5, 2.6, 2.7], "900 K": [2.8, 2.8, 2.8, 2.9]}, "seebeck_mass_in_electron_masses": {"300 K": [4.2, 4.2, 4.2, 4.2], "600 K": [3.9, 3.9, 3.8, 3.7], "900 K": [3.4, 3.4, 3.4, 3.2]}, "highest_power_factor_over_relaxation_time_1e10_W_per_m_K2_s": {"300 K": 15, "600 K": 30, "900 K": 38}, "doping_at_that_power_factor_per_cm3": {"300 K": 6e+20, "600 K": 1e+21, "900 K": 1e+21}, "seebeck_coefficient_at_that_power_factor_microvolt_per_K": {"300 K": 145, "600 K": 173, "900 K": 200}, "gap_of_these_bands_eV": 2.29}, "structure": {"cell": {"a": 7.879, "b": 8.325, "c": 5.598, "beta": 124.81}, "sites": [["K", "4e", 0, 0.1345, 0.25], ["Sb", "4e", 0, 0.5978, 0.25], ["O", "8f", 0.1811, 0.4488, 0.219]], "relaxed_in": "r²SCAN", "starting_structure": "a calculated one from the Materials Project"}, "ground_state": {"method": "r²SCAN", "program": "dft", "energy_above_hull_meV_per_atom": 0, "magnetic_order": "none"}, "notes_on_the_results": {"notes": ["The bands have a gap of 2.29 eV, against a gap of 2.30 eV without spin–orbit coupling.", "Within 0.3 eV of their top, the valence bands have maxima at the zone-boundary point k = (0, 1, 0) (one valley). Here k is in the reciprocal axes of the conventional cell. Valleys with a barrier of under 15 meV between them count as one.", "The highest power factor is sought among the dopings of 10¹⁷ to 10²¹ per cm³ that give the coefficient the carriers' own sign, and leave the Fermi level within 0.5 eV of the gap. At 900 K it is still rising at one of those limits.", "The remaining notes are on the crystal's structure and ground state.", "Learned potentials relaxed some other structures of this formula and put them higher, and DFT didn't calculate them, so one may still be lower."]}, "run_times": {"this_property": ["r²SCAN+SOC single point with band energies, 3 runs (8 atoms, 60 k-points): from 9 s (bands at 35 k-points) to 23 s (bands at 221 k-points) on 16 vCPUs (AMD EPYC), summing to 44 s.", "BoltzTraP2, band interpolation and Boltzmann transport (8 atoms, 3 bands, 300 irreducible k-points): 5 s on 4 vCPUs (AMD EPYC).", "BoltzTraP2, band interpolation and search for valleys (8 atoms, 3 bands, 300 irreducible k-points): 3 s on 4 vCPUs (AMD EPYC).", "Together these used 12 vCPU-minutes."]}}